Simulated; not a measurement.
{"formula": "LaY5Ag4", "space_group": "P4/mmm", "property": "electric field gradients and quadrupole couplings", "method": {"name": "r²SCAN", "program": "dft", "known_error": "In our tests on 74 crystals, 83 quadrupole couplings of various elements lay typically 10% from the measured ones, and within 25% four times in five, though small ones can be far off."}, "notes": ["The gradients are for atoms at rest. Vzz is the tensor's principal value of largest size. A coupling is the size of eQVzz/h, for the isotope's tabulated quadrupole moment Q (Stone, IAEA, INDC(NDS)-0833, 2021). A site's number counts its element's sites in the structure's order."], "caution": "Some of these results are doubtful; see the notes after them.", "structure": {"cell": {"a": 3.623, "c": 19.961}, "sites": [["La", "1a", 0, 0, 0], ["Y", "1d", 0.5, 0.5, 0.5], ["Y", "2h", 0.5, 0.5, 0.1373], ["Y", "2h", 0.5, 0.5, 0.3179], ["Ag", "2g", 0, 0, 0.2264], ["Ag", "2g", 0, 0, 0.41]], "relaxed_in": "r²SCAN", "starting_structure": "a calculated one from the Alexandria database"}, "values": {"sites": {"La": {"Vzz_1e21_V_per_m2": -8.39, "asymmetry": 0.0, "Vzz_axis": "along c", "isotope": "139La", "quadrupole_coupling_size_MHz": 41.8, "highest_NQR_line_MHz": 8.95}, "Y1": {"Vzz_1e21_V_per_m2": 0.49, "asymmetry": 0.0}, "Y2": {"Vzz_1e21_V_per_m2": 0.19, "asymmetry": 0.0}, "Y3": {"Vzz_1e21_V_per_m2": -0.65, "asymmetry": 0.0}, "Ag1": {"Vzz_1e21_V_per_m2": 0.3, "asymmetry": 0.0}, "Ag2": {"Vzz_1e21_V_per_m2": -0.4, "asymmetry": 0.0}}}, "ground_state": {"method": "r²SCAN", "program": "dft", "energy_above_hull_meV_per_atom": 19, "magnetic_order": "none"}, "notes_on_the_results": {"notes": ["At Y1, Y2, Y3, Ag1 and Ag2, a coarser mesh of k-points may change the gradient by up to a quarter, or by 0.04 × 10²¹ V/m² where it is small."]}, "run_times": {"this_property": ["r²SCAN single point with electric field gradients, 2 runs (10 atoms): 14 s (784 k-points) and 19 s (1,536 k-points) on 16 vCPUs (AMD EPYC)."]}}